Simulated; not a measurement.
{"formula": "Ta2V3Mn", "space_group": "R-3m", "property": "optical response and colour of a metal", "method": {"name": "r²SCAN", "program": "dft", "known_error": "In our tests on 21 metals, its reflectance near 633 nm missed the measured one by 4 percentage points in the median, but by 19 to 28 in copper, TiN and AuAl₂, and in an earlier test by 38 in VN."}, "notes": ["The spectrum is that of independent particles, without local fields or spin–orbit coupling. The free electrons' damping isn't calculated, but taken as 0.1 eV. The transitions between bands are smeared by 0.1 eV, and their lifetimes, which would smooth peaks and dips, are left out.", "A reflectance is a flat surface's at normal incidence, and the colour is that of its mirror reflection in daylight. They and ε are means over polarisations. The film is free-standing and has that mean ε, and the sunlight is AM1.5G. The sphere is far smaller than the wavelength, and a value for a range is a mean over photon energy.", "The lowest plasmon is taken as the first energy at which ε₁ rises through zero with an ε₂ under 2, or under 5 if that zero is sharp. The strongest peak of energy loss can lie far higher. Over 8 eV ε₁ often grazes zero, so the plasmon can be many eV wide, and another zero could have counted. Its energy hasn't been tested against measurement."], "structure": {"cell": {"a": 5.017, "c": 11.906}, "sites": [["Ta", "6c", 0, 0, 0.3746], ["V", "9d", 0.5, 0, 0.5], ["Mn", "3a", 0, 0, 0]], "relaxed_in": "r²SCAN", "starting_structure": "a calculated one from the Materials Project"}, "values": {"unscreened_plasma_energy_of_free_electrons_eV": 3.92, "least_unscreened_plasma_energy_over_polarisations_eV": 3.73, "polarisation_of_plasmon_and_onset": "along c", "lowest_plasmon_eV": 21.51, "interband_onset_eV": null, "reflectance_percent": {"450 nm": 64, "550 nm": 62, "633 nm": 64, "650 nm": 63}, "permittivity_at_633_nm": {"ε1": 6.6, "ε2": 44}, "interband_ε2": {"0.5 eV": 22, "0.75 eV": 27, "1 eV": 34, "1.25 eV": 36, "1.5 eV": 43, "2 eV": 43, "3 eV": 20, "5 eV": 14}, "colour_CIELAB": {"L*": 83, "a*": 1, "b*": -1, "C*": 1}, "sunlight_absorbed_by_an_opaque_piece_percent": 39, "daylight_through_a_10_nm_film_percent": 10, "width_of_hyperbolic_range_eV": 0.0, "absorption_of_a_small_sphere_in_water_um2_per_um3": {"400 to 700 nm": 8.7, "700 to 1350 nm": 2.5}, "mean_interband_ε2_from_800_to_2500_nm": 33}, "ground_state": {"method": "r²SCAN", "program": "dft", "energy_above_hull_meV_per_atom": 0, "magnetic_order": "none"}, "notes_on_the_results": {"notes": ["The free electrons' plasma energy is 3.92 eV (3.7 across c and 4.3 along c). The plasmon is given for light polarised along c, where the crystal conducts best. That polarisation's ε₁ first rises through zero at 0.56 eV, but with an ε₂ of 28 that is too damped to count as a plasmon. The lowest zero that is sharp, or has little loss, is the plasmon at 21.51 eV.", "Up to 8 eV, the mean ε₂ of the transitions between bands has a local peak of 44 at 1.9 eV. For light polarised along c, the ε₂ of the transitions between bands is already over 1 at 0.3 eV, the lowest energy that is looked at, so no onset is given. A clear window, in which it stays under 1 just above the plasmon, is looked for only where the plasmon lies under 5 eV.", "At 633 nm, depending on the polarisation, it reflects 62% across c and 66% along c, a contrast of 4 points.", "The absorption of a small sphere of it in water has no strong, clear peak between 0.5 and 5 eV, but rises to 39 μm² per μm³ by 5 eV. The sphere's plasmon needs ε₁ near −3.5 and a small ε₂.", "From 3.46 eV to 3.78 eV, ε₁ is negative for one polarisation and positive for another, and that is the widest of several such stretches. But to count as hyperbolic it has to be larger in size than ε₂ in both, and no such range is 0.05 eV wide. Within that stretch it comes nearest at 3.64 eV, where ε is 1.2 + 18i across c and −2.7 + 17i along c."]}, "run_times": {"this_property": ["r²SCAN single point with independent-particle optics (6 atoms, 9×9×9 k-mesh, 58 empty bands, k·p interpolation between the k-points): 6.0 min on 4 vCPUs (AMD EPYC)."]}}